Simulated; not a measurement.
{"material": "amorphous AlSmO₃ on InAs", "family": "amorphous insulators on silicon, germanium and other cubic channels", "design": {"channel": "InAs", "host": "Sm", "guest": "Al", "share": 0.5, "nitrogen": 0}, "what": "one periodic stack of amorphous AlSmO₃ and InAs(001), with two interfaces", "formula": "Al32In48Sm32As40O108", "method": "A stack is periodic, with two abrupt interfaces on InAs(001), and has no native oxide, interlayer, hydrogen or fixed charge. Both of the channel's faces end in In. The insulator has just enough extra anions to take the electrons of the faces' cut bonds. The insulator was melted and quenched between the faces by the learned potential PET-MAD, with every mass set to 25 u, under restraints that keep the channel whole, its back bonds free of anions, the anions apart and the film unpolarised. Then r²SCAN relaxed it for up to about eight steps at one k-point, with the channel's inner planes held, and lined up the two sides by the potentials at their atoms. The insulator's edges are medians over 6 cells of the glass alone, which PET-MAD quenched and r²SCAN relaxed. They are from PBE0 with 1/ε∞ of exact exchange, in one snapshot of PET-MAD's zero-point and 300 K vibrations. The channel's edges are HSE06's at r²SCAN's lattice, with the valence edge raised as spin–orbit coupling raises r²SCAN's. The code is our DFT code, but for the channel's lattice and spin–orbit shift and the glass's ε∞, which are VASP's.", "check_against_measurements": {"summary": "This method failed its check, against internal photoemission from one group on 12 channels and photoemission from seven groups on silicon. Between channels, a change in the insulator's conduction edge over the channel's valence edge was 0.68 eV off (root mean square), where 0.5 was allowed and predicting no change gives 0.70. A change of insulator was 0.69 eV off for electrons, against 0.64, and 0.87 for holes, against 0.92. Without silica, both were about twice as far off as predicting no change. Against internal photoemission, the conduction edges of insulators other than silica lay 0.5 eV too low on silicon, on average, and 0.5 eV too high on germanium. Barriers for holes were 0.7 eV too high on average, and Al₂O₃'s and HfO₂'s on silicon 0.9 to 2.3 eV too high. Nine of the alloy channels weren't compared, SiGe among them. The channel's gap, which the barrier for electrons subtracts, is unchecked, as are the density, the permittivity and the bonds.", "properties": {}}, "known_limit": "Where our DFT code holds a lanthanide's 4f shell in the core, it uses pslibrary's PAW files with an added f projector. That projector was set by agreement with VASP, so a repeat in VASP isn't wholly independent.", "caveats": ["The potential feels no long-range field, and it sets where the ions near the interface end up, and so the interface's dipole. Melting eight pairs again in r²SCAN moved their mean barriers by up to 0.7 eV, and the standard errors leave that out.", "A stack has a gap if r²SCAN gives it over 0.3 eV at its one k-point. The others are averaged in, and the mean is unsound if they are the majority.", "The learned potential treated Sm as Y. DFT has Sm with its 4f shell in the core, so the edges leave out any 4f levels.", "By our own rule, a cell is partly crystallised if its cations' strongest Bragg peak is over half a perfect crystal's. Glassy ones have 0.15 to 0.4 of it, and some lie between.", "The hybrid's gaps of these glasses can miss those of real films by about 2 eV either way. Silica's is 9.9 eV against a measured 8.9 (Afanas'ev and Stesmans, 2000)."], "against_photoemission": "This very pair wasn't compared. In the check's Al₂O₃ on InAs, the insulator's conduction edge over the channel's valence edge is 0.26 eV above one group's measured value, and the barrier for holes is 0.80 eV above what follows from that group's gap of the insulator. This design may miss by another amount.", "this_stack": {"electron_barrier_ev": 3.396, "hole_barrier_ev": 2.595, "r2scan_gap_at_one_k_point_ev": 1.28}, "mean_of_all_stacks": {"electron_barrier_ev": 3.504, "hole_barrier_ev": 2.487, "percent_with_a_gap": 100.0}, "partly_crystallised": false, "strongest_bragg_peak_of_the_cations": 0.168, "mean_atom_of_the_channel_faces": {"bonds_to_insulator_anions": 2.125, "bonds_to_insulator_cations": 0.062, "bonds_along_the_face": 0.0, "share_with_under_four_bonds": 0.062}, "largest_force_left_ev_angstrom": 0.481, "quench_ps": 13.8, "structure_from_learned_potential": {"lattice_angstrom": [[12.219, 0.0, 0.0], [0.0, 12.219, 0.0], [0.0, 0.0, 33.13]], "sites_fractional": [["In", 0.0102, 0.055, 0.4644], ["In", 0.3022, 0.2731, 0.4451], ["In", 0.0779, 0.5159, 0.4753], ["In", 0.229, 0.7703, 0.4503], ["In", 0.5524, 0.9981, 0.4766], ["In", 0.7112, 0.2681, 0.4642], ["In", 0.4939, 0.5275, 0.4705], ["In", 0.7391, 0.7167, 0.4564], ["As", 0.1349, 0.3807, 0.4156], ["As", 0.4018, 0.1075, 0.415], ["As", 0.1024, 0.9027, 0.4129], ["As", 0.3748, 0.6395, 0.4155], ["As", 0.6091, 0.3995, 0.4166], ["As", 0.8654, 0.1521, 0.4162], ["As", 0.6322, 0.8743, 0.418], ["As", 0.8972, 0.6113, 0.4198], ["In", 0.0026, 0.2557, 0.3684], ["In", 0.255, 0.0073, 0.3688], ["In", 0.9927, 0.7486, 0.3698], ["In", 0.257, 0.5081, 0.3682], ["In", 0.5039, 0.2529, 0.3685], ["In", 0.7559, 0.0059, 0.3706], ["In", 0.5037, 0.7556, 0.3688], ["In", 0.759, 0.5065, 0.3708], ["As", 0.125, 0.125, 0.3227], ["As", 0.375, 0.375, 0.3227], ["As", 0.125, 0.625, 0.3227], ["As", 0.375, 0.875, 0.3227], ["As", 0.625, 0.125, 0.3227], ["As", 0.875, 0.375, 0.3227], ["As", 0.625, 0.625, 0.3227], ["As", 0.875, 0.875, 0.3227], ["In", 0.0, 0.0, 0.2766], ["In", 0.25, 0.25, 0.2766], ["In", 0.0, 0.5, 0.2766], ["In", 0.25, 0.75, 0.2766], ["In", 0.5, 0.0, 0.2766], ["In", 0.75, 0.25, 0.2766], ["In", 0.5, 0.5, 0.2766], ["In", 0.75, 0.75, 0.2766], ["As", 0.125, 0.375, 0.2305], ["As", 0.375, 0.125, 0.2305], ["As", 0.125, 0.875, 0.2305], ["As", 0.375, 0.625, 0.2305], ["As", 0.625, 0.375, 0.2305], ["As", 0.875, 0.125, 0.2305], ["As", 0.625, 0.875, 0.2305], ["As", 0.875, 0.625, 0.2305], ["In", 0.0, 0.25, 0.1844], ["In", 0.25, 0.0, 0.1844], ["In", 0.0, 0.75, 0.1844], ["In", 0.25, 0.5, 0.1844], ["In", 0.5, 0.25, 0.1844], ["In", 0.75, 0.0, 0.1844], ["In", 0.5, 0.75, 0.1844], ["In", 0.75, 0.5, 0.1844], ["As", 0.125, 0.125, 0.1383], ["As", 0.375, 0.375, 0.1383], ["As", 0.125, 0.625, 0.1383], ["As", 0.375, 0.875, 0.1383], ["As", 0.625, 0.125, 0.1383], ["As", 0.875, 0.375, 0.1383], ["As", 0.625, 0.625, 0.1383], ["As", 0.875, 0.875, 0.1383], ["In", 0.0025, 0.9966, 0.0931], ["In", 0.2629, 0.2377, 0.0939], ["In", 0.9974, 0.5004, 0.0944], ["In", 0.2519, 0.7527, 0.0926], ["In", 0.5061, 0.9925, 0.0909], ["In", 0.7493, 0.252, 0.0915], ["In", 0.5102, 0.4956, 0.0921], ["In", 0.7507, 0.7472, 0.0933], ["As", 0.1229, 0.3625, 0.0537], ["As", 0.3907, 0.1238, 0.043], ["As", 0.1411, 0.8886, 0.0459], ["As", 0.3886, 0.6319, 0.0476], ["As", 0.6533, 0.3941, 0.0434], ["As", 0.865, 0.1103, 0.0449], ["As", 0.6259, 0.8598, 0.0443], ["As", 0.878, 0.6236, 0.0484], ["In", 0.0351, 0.2018, 0.0143], ["In", 0.26, 0.016, 0.9934], ["In", 0.9952, 0.7674, 0.0112], ["In", 0.2679, 0.481, 0.0181], ["In", 0.5087, 0.2773, 0.0066], ["In", 0.766, 0.9608, 0.9971], ["In", 0.5391, 0.7066, 0.9956], ["In", 0.7876, 0.5161, 0.9866], ["O", 0.203, 0.12, 0.7686], ["O", 0.8179, 0.6006, 0.5717], ["Sm", 0.7585, 0.6668, 0.6332], ["O", 0.8971, 0.3042, 0.6593], ["Al", 0.1326, 0.1, 0.5531], ["Al", 0.0665, 0.5588, 0.9493], ["Sm", 0.0211, 0.1769, 0.6274], ["Al", 0.3146, 0.4361, 0.5236], ["O", 0.7105, 0.6401, 0.7408], ["O", 0.6548, 0.7454, 0.5819], ["Sm", 0.605, 0.2811, 0.7354], ["O", 0.5847, 0.225, 0.6715], ["O", 0.4699, 0.4326, 0.6539], ["O", 0.0639, 0.6069, 0.5767], ["Al", 0.7034, 0.8759, 0.8323], ["Sm", 0.7521, 0.093, 0.5443], ["O", 0.0441, 0.0232, 0.5829], ["O", 0.1164, 0.3369, 0.6466], ["Sm", 0.1248, 0.1606, 0.9077], ["O", 0.4957, 0.574, 0.8477], ["O", 0.6388, 0.8386, 0.8783], ["Sm", 0.9133, 0.4162, 0.8995], ["O", 0.6132, 0.3674, 0.8624], ["O", 0.9462, 0.4753, 0.512], ["O", 0.0375, 0.9923, 0.8266], ["Al", 0.0775, 0.7252, 0.6082], ["O", 0.8866, 0.8567, 0.9755], ["Sm", 0.5011, 0.9101, 0.9151], ["Sm", 0.3215, 0.3919, 0.9295], ["O", 0.339, 0.0474, 0.6934], ["O", 0.8733, 0.4429, 0.7396], ["Al", 0.1353, 0.3477, 0.6985], ["Sm", 0.6507, 0.667, 0.9018], ["Sm", 0.5095, 0.0438, 0.6735], ["O", 0.337, 0.7991, 0.6576], ["O", 0.6628, 0.441, 0.7811], ["O", 0.7143, 0.6274, 0.8377], ["Sm", 0.2954, 0.5482, 0.7462], ["Sm", 0.9825, 0.3519, 0.7932], ["O", 0.9508, 0.1676, 0.7953], ["O", 0.6225, 0.511, 0.5607], ["O", 0.1406, 0.4821, 0.7169], ["Sm", 0.8858, 0.1085, 0.8639], ["Sm", 0.967, 0.838, 0.7855], ["O", 0.1173, 0.6679, 0.6559], ["O", 0.6454, 0.1342, 0.4909], ["O", 0.6388, 0.109, 0.599], ["Sm", 0.2349, 0.77, 0.9274], ["O", 0.2845, 0.6583, 0.8826], ["O", 0.9732, 0.8198, 0.6197], ["O", 0.7345, 0.3669, 0.6137], ["Al", 0.4891, 0.0784, 0.7737], ["Sm", 0.7868, 0.0881, 0.763], ["O", 0.6098, 0.0793, 0.7433], ["Al", 0.6226, 0.1282, 0.9281], ["O", 0.0745, 0.7054, 0.9575], ["O", 0.2551, 0.2646, 0.7038], ["O", 0.707, 0.1612, 0.886], ["Al", 0.2933, 0.2291, 0.7541], ["O", 0.2423, 0.7105, 0.7296], ["Al", 0.737, 0.5008, 0.7397], ["O", 0.9192, 0.1297, 0.5096], ["O", 0.8754, 0.5389, 0.6568], ["O", 0.2913, 0.8542, 0.5032], ["O", 0.4047, 0.9635, 0.7732], ["O", 0.1998, 0.5094, 0.9609], ["O", 0.1862, 0.8007, 0.5881], ["O", 0.1759, 0.1052, 0.6436], ["O", 0.1088, 0.4257, 0.8273], ["O", 0.1283, 0.1161, 0.975], ["O", 0.5821, 0.628, 0.6523], ["O", 0.5817, 0.8868, 0.6801], ["Sm", 0.1454, 0.4113, 0.5884], ["O", 0.0529, 0.9742, 0.7475], ["Sm", 0.6993, 0.8198, 0.7233], ["Al", 0.7123, 0.3684, 0.8223], ["Sm", 0.4954, 0.7906, 0.6297], ["O", 0.6735, 0.6313, 0.969], ["O", 0.4269, 0.7448, 0.8108], ["Al", 0.6437, 0.1366, 0.8388], ["Al", 0.2866, 0.1642, 0.6668], ["O", 0.4979, 0.7393, 0.9366], ["O", 0.7416, 0.3102, 0.5282], ["Sm", 0.9284, 0.293, 0.5369], ["O", 0.3891, 0.5605, 0.5205], ["Al", 0.6255, 0.369, 0.919], ["O", 0.8485, 0.3916, 0.836], ["Al", 0.7145, 0.8496, 0.5508], ["Sm", 0.5851, 0.6477, 0.791], ["O", 0.9688, 0.2485, 0.8945], ["O", 0.3967, 0.1952, 0.6338], ["O", 0.605, 0.2567, 0.952], ["Sm", 0.9631, 0.8861, 0.6889], ["Al", 0.1495, 0.9271, 0.8514], ["Al", 0.3681, 0.6422, 0.8401], ["O", 0.3797, 0.3761, 0.991], ["Sm", 0.2743, 0.7076, 0.5427], ["Sm", 0.0043, 0.5937, 0.701], ["O", 0.2079, 0.2238, 0.8474], ["O", 0.6258, 0.9497, 0.5325], ["O", 0.9686, 0.6643, 0.8194], ["Al", 0.5432, 0.5233, 0.6872], ["O", 0.0949, 0.2364, 0.5665], ["O", 0.3875, 0.3639, 0.4865], ["O", 0.3998, 0.9298, 0.8623], ["Al", 0.8618, 0.4182, 0.6287], ["Sm", 0.2499, 0.9416, 0.6245], ["O", 0.5082, 0.1176, 0.8251], ["Al", 0.661, 0.3724, 0.5678], ["O", 0.7475, 0.4357, 0.929], ["O", 0.9496, 0.4841, 0.9651], ["O", 0.327, 0.9029, 0.955], ["Al", 0.9426, 0.5451, 0.5583], ["O", 0.1508, 0.8825, 0.6809], ["Sm", 0.9402, 0.8326, 0.9121], ["Sm", 0.4691, 0.1028, 0.5735], ["Al", 0.0679, 0.0804, 0.7839], ["Al", 0.6949, 0.6327, 0.5418], ["Sm", 0.1223, 0.6056, 0.8452], ["Al", 0.2182, 0.7511, 0.6806], ["O", 0.2665, 0.0453, 0.5651], ["O", 0.8178, 0.9353, 0.5705], ["O", 0.7667, 0.7535, 0.5166], ["O", 0.8635, 0.1904, 0.5875], ["O", 0.9868, 0.7435, 0.7317], ["O", 0.6997, 0.2312, 0.8032], ["O", 0.8408, 0.6828, 0.899], ["Al", 0.4984, 0.2996, 0.6363], ["Sm", 0.2373, 0.9463, 0.738], ["Sm", 0.4647, 0.5254, 0.5917], ["O", 0.0535, 0.5311, 0.8979], ["O", 0.9065, 0.0317, 0.6479], ["O", 0.5352, 0.3117, 0.5844], ["O", 0.7303, 0.0221, 0.8256], ["Al", 0.9318, 0.95, 0.6018], ["O", 0.4043, 0.6868, 0.5873], ["O", 0.8426, 0.831, 0.8376], ["O", 0.9534, 0.4193, 0.5877], ["O", 0.4938, 0.092, 0.9109], ["O", 0.6557, 0.4379, 0.7025], ["O", 0.1725, 0.429, 0.5194], ["O", 0.0253, 0.2905, 0.7281], ["O", 0.7828, 0.2267, 0.7206], ["O", 0.2725, 0.5767, 0.8092], ["O", 0.286, 0.2259, 0.923], ["Sm", 0.3575, 0.1165, 0.8697], ["O", 0.2787, 0.3553, 0.7777], ["Al", 0.4864, 0.4417, 0.865], ["O", 0.2073, 0.0195, 0.8848], ["O", 0.3196, 0.4236, 0.5774], ["O", 0.6439, 0.8204, 0.7889], ["Al", 0.2384, 0.3541, 0.8283], ["O", 0.4186, 0.0502, 0.5105], ["O", 0.6338, 0.6117, 0.4908], ["Al", 0.2875, 0.9943, 0.5144], ["O", 0.4353, 0.2013, 0.7528], ["O", 0.3534, 0.3926, 0.8601], ["O", 0.837, 0.9258, 0.7455], ["Al", 0.844, 0.6835, 0.8453], ["O", 0.1605, 0.6581, 0.4901], ["O", 0.4724, 0.5581, 0.7322], ["O", 0.107, 0.812, 0.8814], ["O", 0.9509, 0.007, 0.9061], ["Sm", 0.7517, 0.1897, 0.6399], ["Al", 0.8912, 0.3177, 0.7112], ["O", 0.441, 0.9689, 0.6154], ["O", 0.2254, 0.8792, 0.809], ["O", 0.8123, 0.7838, 0.6752], ["O", 0.5, 0.4429, 0.9186], ["O", 0.659, 0.009, 0.9532], ["Al", 0.373, 0.8764, 0.8144], ["O", 0.1587, 0.0655, 0.5007]]}, "structure_after_r2scan": {"lattice_angstrom": [[12.219, 0.0, 0.0], [0.0, 12.219, 0.0], [0.0, 0.0, 33.13]], "sites_fractional": [["In", 0.0247, 0.0487, 0.4552], ["In", 0.2754, 0.2168, 0.4541], ["In", 0.0688, 0.4993, 0.4707], ["In", 0.2203, 0.7642, 0.4451], ["In", 0.5398, 0.9831, 0.471], ["In", 0.6923, 0.262, 0.4612], ["In", 0.4921, 0.5315, 0.4666], ["In", 0.7434, 0.7121, 0.4526], ["As", 0.1384, 0.3583, 0.4161], ["As", 0.4011, 0.0943, 0.4115], ["As", 0.0974, 0.8946, 0.4061], ["As", 0.3702, 0.6378, 0.4128], ["As", 0.5971, 0.3959, 0.4141], ["As", 0.8618, 0.15, 0.4177], ["As", 0.6334, 0.8658, 0.4145], ["As", 0.895, 0.5994, 0.4171], ["In", 0.9991, 0.2532, 0.3688], ["In", 0.2528, 0.0031, 0.3669], ["In", 0.9846, 0.7382, 0.3677], ["In", 0.2507, 0.4979, 0.3695], ["In", 0.4945, 0.2466, 0.3684], ["In", 0.7539, 0.0042, 0.3706], ["In", 0.5017, 0.7527, 0.3675], ["In", 0.7523, 0.5008, 0.3701], ["As", 0.125, 0.125, 0.3227], ["As", 0.375, 0.375, 0.3227], ["As", 0.125, 0.625, 0.3227], ["As", 0.375, 0.875, 0.3227], ["As", 0.625, 0.125, 0.3227], ["As", 0.875, 0.375, 0.3227], ["As", 0.625, 0.625, 0.3227], ["As", 0.875, 0.875, 0.3227], ["In", 0.0, 0.0, 0.2766], ["In", 0.25, 0.25, 0.2766], ["In", 0.0, 0.5, 0.2766], ["In", 0.25, 0.75, 0.2766], ["In", 0.5, 0.0, 0.2766], ["In", 0.75, 0.25, 0.2766], ["In", 0.5, 0.5, 0.2766], ["In", 0.75, 0.75, 0.2766], ["As", 0.125, 0.375, 0.2305], ["As", 0.375, 0.125, 0.2305], ["As", 0.125, 0.875, 0.2305], ["As", 0.375, 0.625, 0.2305], ["As", 0.625, 0.375, 0.2305], ["As", 0.875, 0.125, 0.2305], ["As", 0.625, 0.875, 0.2305], ["As", 0.875, 0.625, 0.2305], ["In", 0.0, 0.25, 0.1844], ["In", 0.25, 0.0, 0.1844], ["In", 0.0, 0.75, 0.1844], ["In", 0.25, 0.5, 0.1844], ["In", 0.5, 0.25, 0.1844], ["In", 0.75, 0.0, 0.1844], ["In", 0.5, 0.75, 0.1844], ["In", 0.75, 0.5, 0.1844], ["As", 0.125, 0.125, 0.1383], ["As", 0.375, 0.375, 0.1383], ["As", 0.125, 0.625, 0.1383], ["As", 0.375, 0.875, 0.1383], ["As", 0.625, 0.125, 0.1383], ["As", 0.875, 0.375, 0.1383], ["As", 0.625, 0.625, 0.1383], ["As", 0.875, 0.875, 0.1383], ["In", 0.9982, 0.0002, 0.093], ["In", 0.2595, 0.2398, 0.0933], ["In", 0.9937, 0.5042, 0.0945], ["In", 0.2466, 0.756, 0.0937], ["In", 0.5013, 0.9974, 0.0907], ["In", 0.7461, 0.2537, 0.0912], ["In", 0.5109, 0.4943, 0.093], ["In", 0.746, 0.7509, 0.0931], ["As", 0.1181, 0.3656, 0.0536], ["As", 0.383, 0.1251, 0.0419], ["As", 0.1328, 0.8862, 0.0468], ["As", 0.3866, 0.6334, 0.0521], ["As", 0.6447, 0.3913, 0.0424], ["As", 0.8581, 0.1116, 0.0447], ["As", 0.6159, 0.8612, 0.0446], ["As", 0.867, 0.6211, 0.049], ["In", 0.0262, 0.2078, 0.0146], ["In", 0.2507, 0.0097, 0.9946], ["In", 0.9806, 0.7698, 0.0133], ["In", 0.2659, 0.4864, 0.0213], ["In", 0.4923, 0.2825, 0.0043], ["In", 0.7552, 0.963, 0.9974], ["In", 0.5241, 0.7061, 0.9971], ["In", 0.7733, 0.5145, 0.9866], ["O", 0.1947, 0.1048, 0.7703], ["O", 0.8071, 0.5836, 0.5678], ["Sm", 0.7504, 0.6652, 0.6293], ["O", 0.8803, 0.2981, 0.6561], ["Al", 0.0973, 0.093, 0.5465], ["Al", 0.0521, 0.5608, 0.9546], ["Sm", 0.0101, 0.169, 0.6274], ["Al", 0.306, 0.4112, 0.5211], ["O", 0.7031, 0.6251, 0.74], ["O", 0.6433, 0.7289, 0.5726], ["Sm", 0.5878, 0.2712, 0.7345], ["O", 0.5698, 0.2174, 0.6684], ["O", 0.4544, 0.425, 0.6521], ["O", 0.0513, 0.5978, 0.5721], ["Al", 0.6881, 0.8608, 0.835], ["Sm", 0.7243, 0.0799, 0.542], ["O", 0.0339, 0.0082, 0.5839], ["O", 0.1036, 0.3314, 0.6475], ["Sm", 0.1017, 0.1492, 0.9106], ["O", 0.4801, 0.5496, 0.8443], ["O", 0.623, 0.8182, 0.8804], ["Sm", 0.9028, 0.4217, 0.8981], ["O", 0.6032, 0.3534, 0.8613], ["O", 0.9345, 0.4648, 0.5069], ["O", 0.0327, 0.9764, 0.8294], ["Al", 0.0558, 0.7132, 0.6059], ["O", 0.8708, 0.8546, 0.9773], ["Sm", 0.4872, 0.9027, 0.9184], ["Sm", 0.2947, 0.4114, 0.9265], ["O", 0.3307, 0.038, 0.6939], ["O", 0.8597, 0.4314, 0.736], ["Al", 0.1209, 0.338, 0.6992], ["Sm", 0.6264, 0.6392, 0.9026], ["Sm", 0.4992, 0.0336, 0.6689], ["O", 0.32, 0.7846, 0.6497], ["O", 0.6511, 0.4247, 0.7788], ["O", 0.7007, 0.6075, 0.8385], ["Sm", 0.2804, 0.544, 0.7441], ["Sm", 0.979, 0.3399, 0.7916], ["O", 0.9421, 0.1524, 0.7964], ["O", 0.6148, 0.494, 0.5507], ["O", 0.1188, 0.4723, 0.7181], ["Sm", 0.8686, 0.103, 0.8654], ["Sm", 0.9564, 0.8266, 0.7888], ["O", 0.1016, 0.6564, 0.653], ["O", 0.6324, 0.1208, 0.483], ["O", 0.6134, 0.0973, 0.5946], ["Sm", 0.2381, 0.7373, 0.9355], ["O", 0.2846, 0.6245, 0.8862], ["O", 0.946, 0.8024, 0.6163], ["O", 0.7213, 0.3546, 0.6085], ["Al", 0.474, 0.0673, 0.773], ["Sm", 0.7781, 0.0765, 0.7627], ["O", 0.5933, 0.0673, 0.7414], ["Al", 0.6045, 0.1248, 0.9294], ["O", 0.0484, 0.7071, 0.9588], ["O", 0.2409, 0.2551, 0.7046], ["O", 0.6854, 0.151, 0.8862], ["Al", 0.2756, 0.217, 0.7549], ["O", 0.2417, 0.7138, 0.7255], ["Al", 0.7238, 0.4863, 0.7375], ["O", 0.9817, 0.1054, 0.5114], ["O", 0.8592, 0.529, 0.6507], ["O", 0.2651, 0.8454, 0.4992], ["O", 0.3977, 0.9472, 0.7737], ["O", 0.1944, 0.5477, 0.9683], ["O", 0.1586, 0.7895, 0.5832], ["O", 0.1652, 0.0963, 0.6449], ["O", 0.0944, 0.4187, 0.833], ["O", 0.1166, 0.1083, 0.9793], ["O", 0.5679, 0.6172, 0.6469], ["O", 0.5837, 0.8739, 0.6707], ["Sm", 0.1366, 0.4087, 0.5892], ["O", 0.0419, 0.9661, 0.7489], ["Sm", 0.6856, 0.8063, 0.7223], ["Al", 0.7018, 0.3547, 0.8209], ["Sm", 0.4799, 0.7862, 0.62], ["O", 0.6588, 0.6322, 0.9712], ["O", 0.4173, 0.7343, 0.8149], ["Al", 0.6288, 0.1235, 0.8384], ["Al", 0.2748, 0.154, 0.6685], ["O", 0.4629, 0.7211, 0.9391], ["O", 0.7264, 0.2903, 0.5242], ["Sm", 0.9224, 0.2797, 0.5316], ["O", 0.3828, 0.5321, 0.5134], ["Al", 0.6132, 0.3629, 0.9176], ["O", 0.8375, 0.3781, 0.8335], ["Al", 0.713, 0.8315, 0.5437], ["Sm", 0.5717, 0.6317, 0.7899], ["O", 0.9438, 0.2454, 0.8986], ["O", 0.3775, 0.1929, 0.6332], ["O", 0.5952, 0.2551, 0.9523], ["Sm", 0.9541, 0.8794, 0.6902], ["Al", 0.1453, 0.9119, 0.8549], ["Al", 0.358, 0.6263, 0.8409], ["O", 0.3682, 0.3867, 0.9881], ["Sm", 0.2404, 0.6864, 0.5381], ["Sm", 0.9756, 0.5875, 0.7008], ["O", 0.1746, 0.2085, 0.8463], ["O", 0.6267, 0.9249, 0.5214], ["O", 0.9499, 0.6466, 0.8203], ["Al", 0.5319, 0.5153, 0.6837], ["O", 0.0849, 0.2296, 0.5664], ["O", 0.3654, 0.3085, 0.4926], ["O", 0.3926, 0.9266, 0.8629], ["Al", 0.8463, 0.4083, 0.6238], ["Sm", 0.2266, 0.9357, 0.6178], ["O", 0.4946, 0.1085, 0.8241], ["Al", 0.6485, 0.3579, 0.5633], ["O", 0.728, 0.4412, 0.9279], ["O", 0.9363, 0.4826, 0.9678], ["O", 0.3173, 0.8916, 0.9589], ["Al", 0.9317, 0.532, 0.5537], ["O", 0.1379, 0.872, 0.6771], ["Sm", 0.9305, 0.8185, 0.9132], ["Sm", 0.4353, 0.1166, 0.5691], ["Al", 0.0619, 0.0666, 0.7874], ["Al", 0.6911, 0.6177, 0.5362], ["Sm", 0.1118, 0.6026, 0.8481], ["Al", 0.2046, 0.7415, 0.676], ["O", 0.2355, 0.0406, 0.5556], ["O", 0.8038, 0.9224, 0.5677], ["O", 0.7779, 0.736, 0.5126], ["O", 0.8507, 0.1744, 0.5819], ["O", 0.9967, 0.7368, 0.7345], ["O", 0.6887, 0.2168, 0.8031], ["O", 0.8362, 0.6512, 0.8999], ["Al", 0.4829, 0.2932, 0.6349], ["Sm", 0.228, 0.9239, 0.7377], ["Sm", 0.4589, 0.5162, 0.5872], ["O", 0.0651, 0.5156, 0.9049], ["O", 0.8833, 0.0193, 0.6452], ["O", 0.5215, 0.3032, 0.5824], ["O", 0.7127, 0.0065, 0.8268], ["Al", 0.9156, 0.9378, 0.5999], ["O", 0.3862, 0.6762, 0.5778], ["O", 0.8264, 0.8151, 0.8428], ["O", 0.9403, 0.407, 0.5833], ["O", 0.472, 0.0916, 0.9157], ["O", 0.6434, 0.4298, 0.699], ["O", 0.1642, 0.4313, 0.5178], ["O", 0.009, 0.2728, 0.7245], ["O", 0.7696, 0.214, 0.7172], ["O", 0.2592, 0.5724, 0.8086], ["O", 0.2575, 0.2397, 0.9236], ["Sm", 0.3409, 0.1182, 0.8699], ["O", 0.2436, 0.3406, 0.778], ["Al", 0.4723, 0.4187, 0.8623], ["O", 0.199, 0.0085, 0.8879], ["O", 0.3128, 0.4088, 0.5749], ["O", 0.6359, 0.8065, 0.7902], ["Al", 0.2162, 0.3375, 0.8296], ["O", 0.4117, 0.0289, 0.508], ["O", 0.6317, 0.6118, 0.4849], ["Al", 0.2763, 0.9864, 0.5082], ["O", 0.4178, 0.1926, 0.7543], ["O", 0.3424, 0.3632, 0.8568], ["O", 0.8268, 0.9094, 0.7452], ["Al", 0.8279, 0.6662, 0.8472], ["O", 0.1393, 0.6494, 0.4793], ["O", 0.4628, 0.5496, 0.7292], ["O", 0.1059, 0.7923, 0.8832], ["O", 0.9446, 0.0009, 0.9081], ["Sm", 0.7392, 0.1737, 0.6382], ["Al", 0.8766, 0.3066, 0.7082], ["O", 0.4177, 0.9679, 0.6094], ["O", 0.2185, 0.8643, 0.8117], ["O", 0.8196, 0.7502, 0.6814], ["O", 0.4873, 0.436, 0.9154], ["O", 0.646, 0.0057, 0.9536], ["Al", 0.3653, 0.8666, 0.8165], ["O", 0.1828, 0.0821, 0.483]]}, "definitions": "The barrier for holes is the channel's valence edge less the insulator's, and that for electrons is the insulator's conduction edge less the channel's. By our own rule, the glass's valence edge passes over one filled level for every 20 anions, which in oxides usually puts it 0.2 to 0.7 eV under the highest, and with nitrogen can put it further. Its conduction edge passes over up to as many empty levels that are spread over fewer than ten atoms.", "run_times": ["r²SCAN and HSE06 on the channel's crystal in our DFT code (8 atoms): 52 s on 16 vCPUs (AMD EPYC).", "melt, quench and vibrations of the glass with PET-MAD, 6 runs (105 atoms): 2,243 to 2,611 s each on 4 vCPUs (AMD EPYC).", "r²SCAN relaxation of the glass in our DFT code, 6 runs (105 atoms): 200 to 678 s each on 16 vCPUs (AMD EPYC, Intel Xeon).", "levels of the glass in our DFT code, once with HSE06 and twice with dielectric-dependent PBE0, 6 runs (105 atoms): 163 to 250 s each on 16 vCPUs (AMD EPYC).", "melt and quench of the insulator on the channel with PET-MAD, 10 runs (260 atoms): 699 to 1,397 s each on 16 vCPUs (AMD EPYC, Intel Xeon).", "r²SCAN relaxation of the stack in our DFT code, 10 runs (260 atoms): 432 to 1,750 s each on 16 vCPUs (AMD EPYC, Intel Xeon)."]}